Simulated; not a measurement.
{"material": "amorphous SiO₂/largely crystalline HfO₂ with an oxide layer of 75% B and 25% Ti", "family": "dipole layers between amorphous silica and largely crystalline hafnia", "design": {"dopant": "B", "codopant": "Ti", "share": 25}, "added_cations_1e14_per_cm2": {"B": 5.44, "Ti": 1.81}, "method": "Learned potentials made this structure. NEP89 quenched the two films, and PET-MAD relaxed them, and then, with every mass set to 25 u, melted the middle of the stack at 5000 K, held it at 3200 K for 4.5 ps, cooled it to 1400 K in 9 ps and then to 100 K, and relaxed it. r²SCAN at 500 eV (PAW, Γ point, dipole correction) then relaxed it for up to 12 steps, towards 0.12 eV/Å. Atoms tagged 0 stayed where the potentials put them, and those tagged 2 moved as one body. The undoped stacks' and crystalline oxides' values were calculated beforehand in the DFT code, with the same PAW files. A threshold shift is the vacuum step of a blank, which is the same stack with a layer of HfO₂, less this stack's.", "check_against_measurements": "This method missed its check: for six elements, differences between mean shifts were 0.32 V off, where 0.25 was allowed and predicting no change gives 0.44. That supports a large change's direction, and not its size. The other quantities are unchecked. No measured shift was compared for B. Measured with Ti alone, in other stacks: about +0.25 V for 1 nm of its oxide (Maeng et al., Applied Physics Letters 96, 082905, 2010).", "limits": "There is no silicon channel, gate metal or fixed charge, and the layer was put at the interface by hand. The potentials have no explicit long-range electrostatics. PET-MAD's energies favour large dipoles more than r²SCAN's do, so it probably exaggerates differences between layers. The slab's free faces can set its gap. The melt's height is fixed by an assumed volume for each oxide, which the added thickness mostly repeats.", "note": "This is one small glass. Its step scatters from glass to glass by 0.6 to 1.2 V, depending on the layer, so only the mean of many is a prediction. A state's shares are as the DFT code divides it among the atoms, and another division would give other shares.", "zero_of_the_shifts": "The blank only adds HfO₂ to HfO₂, which should shift nothing, yet its vacuum step lies 0.26 ± 0.05 V from that of the stack with no layer, for an unknown cause. So the zero of these shifts is unsure by about that much, and those from the blank were mostly more negative than the measured ones. This layer's mean shift is negative from the blank and positive from the stack with no layer, so the calculation doesn't show which way it moves a threshold.", "threshold_shift_of_all_cells_V": {"mean": -0.088, "standard_error": 0.072, "cells": 128, "mean_from_the_stack_with_no_layer": 0.177}, "r2SCAN": {"vacuum_step_hafnia_less_silica_eV": -0.599, "slab_gap_eV": 2.825, "highest_filled_state_shares": {"O": 0.96, "Si": 0.0, "Hf": 0.04, "Ti": 0.0, "B": 0.0}, "lowest_empty_state_shares": {"O": 0.21, "Si": 0.01, "Hf": 0.04, "Ti": 0.74, "B": 0.0}, "threshold_shift_V": -0.168, "largest_force_left_eV_per_angstrom": 0.083, "dopants": {"B": {"effective_coordination_number": 2.95, "oxygen_bond_angstrom": 1.372, "share_of_its_oxygens_on_Si": 0.35, "share_of_its_oxygens_on_Hf": 0.53}, "Ti": {"effective_coordination_number": 3.65, "oxygen_bond_angstrom": 1.814, "share_of_its_oxygens_on_Si": 0.0, "share_of_its_oxygens_on_Hf": 0.67}}, "Si_O_Si_bridges": 44, "oxygens_on_one_Si": 8, "O_O_bonds": 0}, "structure_from_the_learned_potentials": {"cell_angstrom": [10.5, 10.5, 29.0], "elements": "O Si Si O O Si Si O O Si O O O O O O Si Si O O O O O Si O O O O O Si O O Si Si Si O O O O O Si O Si O O Si O Si O O O O O O Si Si Si O Si O Si O O O O O Si Si Si O O O O O Hf O O O O O Hf O Hf O Hf O O O O Hf O O O O O Hf O Hf Hf O Hf O O Hf Hf O O O O Hf O O Hf O O Hf Hf O Hf Hf O Hf Hf O O O Hf O O O O Hf O Hf O O Hf Hf O O O O O O O Ti B B O O O O O Ti B O O B B O O O B O O", "tags": "100010010110110111110011000011111010011100101100100110011100101100100111222212212121221211222221122221211212112212211212111111212112211222111111111111111111111111111", "positions_angstrom": [[2.258, 4.696, 10.287], [0.858, 0.258, 6.711], [0.683, 7.931, 6.363], [0.767, 7.976, 7.993], [6.89, 2.497, 12.974], [5.648, 7.048, 6.617], [1.409, 3.101, 6.776], [4.403, 6.165, 12.853], [6.904, 7.275, 5.565], [2.74, 1.659, 12.143], [2.632, 0.066, 12.206], [8.52, 2.298, 8.238], [4.107, 2.142, 12.861], [5.66, 0.322, 14.496], [2.857, 6.079, 8.082], [1.368, 2.288, 12.754], [4.524, 5.568, 14.372], [5.369, 3.144, 12.949], [8.504, 8.131, 11.112], [1.756, 8.805, 10.455], [10.346, 3.455, 6.518], [1.143, 9.414, 5.829], [8.635, 5.698, 18.256], [9.32, 9.507, 11.088], [4.306, 6.373, 5.961], [8.108, 4.556, 7.017], [7.948, 8.412, 7.65], [8.141, 2.042, 5.765], [8.215, 0.141, 11.348], [7.65, 2.621, 9.606], [9.451, 5.836, 11.612], [3.134, 5.503, 15.181], [5.279, 5.728, 11.559], [8.178, 8.204, 6.029], [6.673, 0.095, 10.83], [1.36, 10.481, 8.234], [1.685, 6.778, 5.835], [2.772, 2.026, 10.572], [6.392, 9.477, 9.668], [1.868, 8.437, 13.345], [8.206, 0.493, 6.319], [6.148, 6.028, 7.766], [8.372, 3.01, 12.523], [6.993, 0.261, 7.414], [0.367, 5.393, 13.91], [1.601, 9.344, 12.024], [1.627, 2.932, 8.363], [8.802, 3.104, 6.842], [9.929, 9.61, 9.606], [5.395, 8.51, 7.347], [6.852, 3.969, 9.268], [8.585, 2.98, 10.936], [4.513, 6.238, 10.224], [9.749, 0.4, 6.833], [2.838, 5.842, 6.488], [2.628, 3.246, 9.567], [8.238, 6.585, 10.826], [6.799, 6.261, 11.497], [6.639, 9.308, 8.082], [1.596, 1.596, 6.143], [9.5, 5.792, 13.22], [2.412, 4.269, 6.203], [5.76, 10.344, 12.124], [6.545, 1.531, 10.071], [9.667, 7.594, 5.839], [8.064, 9.692, 5.324], [3.475, 5.36, 9.374], [0.899, 9.18, 9.084], [7.376, 5.182, 8.334], [8.308, 6.116, 9.281], [0.718, 1.977, 15.033], [4.015, 3.859, 8.916], [4.569, 6.487, 21.865], [4.239, 8.237, 23.676], [3.09, 9.987, 23.25], [7.048, 4.737, 23.629], [8.364, 3.031, 18.736], [9.492, 8.24, 23.673], [7.091, 9.99, 21.67], [0.992, 5.843, 17.678], [0.427, 1.237, 22.143], [8.918, 7.184, 13.806], [5.684, 4.736, 22.151], [0.332, 1.232, 20.092], [3.094, 2.987, 23.247], [1.796, 4.742, 23.626], [3.19, 1.368, 19.989], [7.096, 6.481, 21.668], [5.617, 6.453, 17.802], [4.766, 6.423, 19.516], [4.567, 2.987, 21.857], [4.565, 9.99, 21.865], [9.818, 6.491, 21.86], [1.794, 1.237, 23.616], [9.491, 4.742, 23.676], [10.4, 10.069, 19.238], [1.876, 9.988, 15.264], [8.347, 6.488, 23.253], [5.682, 1.239, 22.154], [9.489, 1.233, 23.671], [8.345, 2.988, 23.258], [1.818, 10.167, 18.256], [1.841, 2.991, 21.663], [3.173, 9.961, 19.668], [1.252, 5.806, 15.669], [7.097, 2.988, 21.672], [0.019, 9.738, 12.146], [9.817, 2.991, 21.868], [10.019, 4.253, 16.194], [2.359, 3.115, 19.558], [9.811, 9.987, 21.855], [7.05, 8.237, 23.622], [1.573, 6.523, 19.493], [1.841, 9.984, 21.663], [1.846, 6.487, 21.663], [9.935, 4.198, 18.308], [7.307, 6.125, 16.921], [4.236, 1.242, 23.676], [1.496, 0.971, 16.607], [3.093, 6.486, 23.251], [3.584, 1.498, 16.697], [5.176, 0.049, 16.443], [6.494, 2.977, 19.254], [5.774, 2.032, 17.371], [3.176, 7.776, 19.436], [8.53, 9.568, 19.212], [0.432, 4.741, 22.149], [3.106, 5.159, 19.625], [1.798, 8.239, 23.62], [5.819, 4.71, 20.024], [0.541, 8.262, 19.986], [8.345, 9.987, 23.252], [7.047, 1.242, 23.631], [6.648, 9.854, 19.406], [7.335, 4.351, 16.011], [4.238, 4.733, 23.67], [0.431, 8.241, 22.145], [5.679, 8.238, 22.151], [4.737, 10.0, 18.416], [6.106, 1.204, 20.034], [7.033, 10.125, 17.182], [0.563, 4.644, 19.971], [5.769, 8.189, 20.077], [1.189, 7.727, 15.482], [4.798, 8.679, 15.877], [8.666, 3.44, 15.318], [1.655, 8.762, 14.708], [5.747, 9.956, 13.46], [5.168, 4.076, 14.267], [8.465, 4.447, 13.446], [1.198, 2.735, 17.934], [9.555, 2.293, 13.401], [5.338, 4.103, 11.641], [8.556, 0.015, 16.209], [4.434, 2.324, 17.471], [5.616, 6.609, 15.045], [8.299, 1.725, 15.769], [0.435, 2.156, 13.735], [8.678, 8.069, 14.84], [10.106, 0.162, 17.183], [4.105, 3.24, 18.379], [8.823, 9.434, 14.722], [5.392, 8.002, 14.888], [5.81, 8.583, 13.71], [8.242, 7.606, 16.035]]}, "structure_after_r2SCAN": {"cell_angstrom": [10.5, 10.5, 29.0], "elements": "O Si Si O O Si Si O O Si O O O O O O Si Si O O O O O Si O O O O O Si O O Si Si Si O O O O O Si O Si O O Si O Si O O O O O O Si Si Si O Si O Si O O O O O Si Si Si O O O O O Hf O O O O O Hf O Hf O Hf O O O O Hf O O O O O Hf O Hf Hf O Hf O O Hf Hf O O O O Hf O O Hf O O Hf Hf O Hf Hf O Hf Hf O O O Hf O O O O Hf O Hf O O Hf Hf O O O O O O O Ti B B O O O O O Ti B O O B B O O O B O O", "tags": "100010010110110111110011000011111010011100101100100110011100101100100111222212212121221211222221122221211212112212211212111111212112211222111111111111111111111111111", "positions_angstrom": [[2.325, 4.621, 10.288], [0.858, 0.258, 6.711], [0.683, 7.931, 6.363], [0.767, 7.976, 7.993], [6.962, 2.298, 12.888], [5.648, 7.048, 6.617], [1.409, 3.101, 6.776], [4.439, 5.953, 12.813], [6.904, 7.275, 5.565], [2.804, 1.508, 12.059], [2.693, -0.084, 12.157], [8.52, 2.298, 8.238], [4.181, 1.968, 12.763], [5.797, 0.055, 14.46], [2.857, 6.079, 8.082], [1.428, 2.133, 12.661], [4.625, 5.334, 14.316], [5.448, 2.958, 12.861], [8.562, 8.053, 11.159], [1.769, 8.727, 10.401], [10.346, 3.455, 6.518], [1.143, 9.414, 5.829], [8.754, 5.324, 18.083], [9.354, 9.445, 11.114], [4.306, 6.373, 5.961], [8.108, 4.556, 7.017], [7.948, 8.412, 7.65], [8.141, 2.042, 5.765], [8.244, 0.079, 11.366], [7.634, 2.599, 9.581], [9.516, 5.71, 11.528], [3.253, 5.254, 15.14], [5.344, 5.577, 11.521], [8.178, 8.204, 6.029], [6.708, 0.039, 10.828], [1.36, 10.481, 8.234], [1.685, 6.778, 5.835], [2.845, 1.924, 10.495], [6.428, 9.435, 9.664], [1.911, 8.192, 13.208], [8.206, 0.493, 6.319], [6.148, 6.028, 7.766], [8.441, 2.811, 12.436], [6.993, 0.261, 7.414], [0.494, 5.108, 13.75], [1.645, 9.208, 11.981], [1.627, 2.932, 8.363], [8.802, 3.104, 6.842], [9.933, 9.592, 9.623], [5.395, 8.51, 7.347], [6.852, 3.969, 9.268], [8.639, 2.893, 10.857], [4.576, 6.132, 10.203], [9.749, 0.4, 6.833], [2.838, 5.842, 6.488], [2.675, 3.184, 9.54], [8.288, 6.514, 10.828], [6.855, 6.142, 11.492], [6.639, 9.308, 8.082], [1.596, 1.596, 6.143], [9.607, 5.545, 13.127], [2.412, 4.269, 6.203], [5.791, 10.193, 12.087], [6.563, 1.484, 10.075], [9.667, 7.594, 5.839], [8.064, 9.692, 5.324], [3.5, 5.31, 9.344], [0.899, 9.18, 9.084], [7.376, 5.182, 8.334], [8.317, 6.117, 9.262], [0.769, 1.602, 14.9], [4.031, 3.818, 8.844], [4.632, 5.994, 21.709], [4.302, 7.743, 23.52], [3.153, 9.494, 23.094], [7.11, 4.244, 23.473], [8.43, 2.635, 18.552], [9.555, 7.747, 23.517], [7.153, 9.497, 21.514], [1.082, 5.446, 17.528], [0.489, 0.744, 21.987], [9.006, 6.87, 13.804], [5.746, 4.243, 21.995], [0.362, 0.728, 19.93], [3.156, 2.494, 23.091], [1.858, 4.249, 23.47], [3.243, 0.904, 19.808], [7.159, 5.988, 21.512], [5.703, 5.963, 17.653], [4.838, 5.941, 19.369], [4.629, 2.494, 21.7], [4.628, 9.497, 21.709], [9.88, 5.998, 21.704], [1.857, 0.744, 23.46], [9.554, 4.249, 23.52], [10.432, 9.573, 19.072], [1.967, 9.655, 15.155], [8.409, 5.994, 23.097], [5.744, 0.746, 21.998], [9.552, 0.74, 23.515], [8.407, 2.495, 23.102], [1.85, 9.707, 18.092], [1.904, 2.498, 21.507], [3.19, 9.489, 19.518], [1.351, 5.491, 15.541], [7.159, 2.495, 21.515], [0.081, 9.666, 12.142], [9.88, 2.498, 21.711], [10.131, 3.888, 16.024], [2.415, 2.667, 19.423], [9.874, 9.494, 21.699], [7.113, 7.744, 23.465], [1.656, 6.068, 19.359], [1.904, 9.491, 21.506], [1.908, 5.994, 21.507], [10.009, 3.786, 18.143], [7.408, 5.778, 16.78], [4.298, 0.749, 23.519], [1.522, 0.598, 16.508], [3.156, 5.993, 23.095], [3.618, 1.109, 16.576], [5.192, -0.321, 16.364], [6.576, 2.519, 19.118], [5.809, 1.666, 17.235], [3.252, 7.306, 19.26], [8.572, 9.02, 18.997], [0.495, 4.248, 21.992], [3.169, 4.7, 19.526], [1.86, 7.746, 23.464], [5.89, 4.233, 19.872], [0.62, 7.792, 19.832], [8.407, 9.493, 23.096], [7.11, 0.748, 23.474], [6.708, 9.375, 19.274], [7.436, 4.03, 15.846], [4.3, 4.24, 23.514], [0.493, 7.748, 21.989], [5.742, 7.745, 21.995], [4.787, 9.544, 18.302], [6.198, 0.735, 19.874], [7.055, 9.801, 17.079], [0.62, 4.175, 19.81], [5.837, 7.694, 19.919], [1.247, 7.403, 15.338], [4.79, 8.355, 15.672], [8.759, 3.095, 15.181], [1.721, 8.453, 14.586], [5.854, 9.732, 13.398], [5.251, 3.845, 14.196], [8.56, 4.224, 13.336], [1.233, 2.316, 17.793], [9.613, 2.053, 13.292], [5.427, 3.948, 11.575], [8.579, -0.317, 16.114], [4.467, 1.947, 17.334], [5.779, 6.348, 14.913], [8.38, 1.398, 15.662], [0.497, 1.888, 13.628], [8.733, 7.794, 14.789], [10.14, -0.209, 17.06], [4.107, 2.852, 18.232], [8.874, 9.145, 14.601], [5.503, 7.733, 14.729], [5.96, 8.349, 13.584], [8.285, 7.376, 15.998]]}, "run_times": ["melt and quench of 2 cells with the learned potential PET-MAD, 64 runs (165 atoms): 2,406 to 5,073 s each on 4 vCPUs (AMD EPYC, Intel Xeon).", "r²SCAN relaxation, 128 runs (165 atoms): 118 to 1,093 s each on 16 vCPUs (AMD EPYC, Intel Xeon).", "HSE06 single point, 4 runs (165 atoms): 463 to 652 s each on 16 vCPUs (AMD EPYC, Intel Xeon)."]}